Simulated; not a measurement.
{"title": "A matched pair for the selective deposition of Mo: MoCl₅, with CF₃COOH as the inhibitor, on W(110) and on Si₃N₄", "precursor": "MoCl₅ [molybdenum pentachloride]", "inhibitor": "CF₃COOH [trifluoroacetic acid]", "co-reactant": "H₂ [hydrogen]", "series": ["Selective deposition: each precursor, after CF₃COOH [trifluoroacetic acid], on two surfaces. The first is bare W(110), and the second is amorphous Si₃N₄ with 4.3 NH₂ and 4.3 NH per nm²", "Selective deposition: MoCl₅ [molybdenum pentachloride], after each inhibitor, on two surfaces. The first is bare W(110), and the second is amorphous Si₃N₄ with 4.3 NH₂ and 4.3 NH per nm²"], "method": "Plane-wave PAW DFT, on periodic slabs. Learned potentials quenched any glass and proposed the poses and paths, and r²SCAN+rVV10 refined the lowest, so it gives the structures, bond lengths and charges. The other functionals' energies are single points on those structures, with hybrids only where the slab has a gap. A lower pose or path may exist, and only a few sorts of first reaction were searched. On a layer those were up to three sorts at what is left of the surface, and one attack on the inhibitor.", "known_errors": "Such calculations failed our test of whether they predict a measured selectivity. A kinetic rule, which we fixed beforehand, turned their energies into a call of growth on one surface, on the other, or with no selectivity. It was right for 22 of 50 published cases (44%), where always saying “no selectivity” is right for 25. Of the 25 selective cases it got 6 and had 3 backwards, and it called 9 of the other 25 selective. Where all the functionals agreed it was right for 19 of 38. On 24 further cases it got 11, as does that same guess. This tests the slabs, the energies and that rule together, and says nothing of any one energy's accuracy. The simpler comparisons of rates that are given here weren't tested themselves, and neither they nor the methods' agreement should be read as a forecast of whether or where a film grows. Each surface is one small, ideal patch, which is taken to stay as it is. A rate is that of the most reactive site that was found, however scarce, so a face with few such sites can seem as reactive as one with many. Steps, grain boundaries, dirt, later reactions, the precursor's decomposition in the gas and the growth of nuclei are left out, so a ratio of first steps' rates isn't a film's selectivity. This method's transition states missed our check against measurements: r²SCAN+rVV10 put 18 of 19, mostly of small molecules on silicon and metals, lower against the gas than experiments do, and was off by 0.38 eV on average (76% of their mean size, or 3.7 decades in a rate at 250 °C), and rev-vdW-DF2 by 0.30 eV (59%). A second check judged r²SCAN+rVV10's mean errors by pass marks that we fixed beforehand. Its measurements are mostly of small molecules, and its desorptions mostly of weakly bound ones, near 200 K. The 55 free-energy barriers to desorption from metals were 22% off, mostly too high, which passes, but is no better than guessing one value for all (rev-vdW-DF2 was 30% off, mostly too low, and misses). Without Au and Ag r²SCAN+rVV10's error is 32%, which would miss. The 31 on bare oxides and graphite were 18% off, which passes (rev-vdW-DF2 was 29% off, and misses). The 20 prefactors of desorption were 1.5 decades off, mostly too high, which only just passes, but is no better than guessing one value for all. The 16 free-energy barriers to a first reaction on metals were 26% off, mostly too low, which misses (rev-vdW-DF2 was 26% off, mostly too low, and misses). The 14 free-energy barriers to a layer's decomposition on metals were 51% off, mostly too high, which misses, and is no better than guessing one value for all (rev-vdW-DF2 was 50% off, and misses). The worst was four times too high, in a perfect layer that left its fragments no free site, and 3 more layers gave no value. The 10 chances that a precursor reacts at a collision were 4.2 decades off, too high in 8, which misses, and is no better than guessing one value for all (rev-vdW-DF2 was 4.0 decades off, too high in 8, and misses). About half of those references are our estimates from the dose that saturates a face, whereas the calculation is for its best site. The 12 chances that H₂ or CH₄ reacts at a collision with a metal were 1.6 decades off, too high in 12, which passes (rev-vdW-DF2 was 1.0 decades off, too high in 10, and passes). The 43 full layers' densities were 27% off, which misses. On metals the outcome was right for 42 of 43 molecules that react on heating, and 18 of 27 that leave whole, which misses. Another 5 of its slowest cases hadn't ended. No rate was checked for a precursor of Mo, Ru or Hf, on a native oxide, or for any precursor on a layer. The Si₃N₄ slab isn't in its lowest form. The values here count from the slab as it was prepared, unless they say otherwise.", "definitions": "Energies are electronic ones, in eV, with no zero-point term. A binding energy, a top and a reaction energy count from the surface and the molecule apart, and are negative where they lie lower. A reaction's top is its highest saddle, or what stands in for one, and its products may lie higher still. Its barrier is that top above the whole molecule's bound state, as it's given. No barrier was searched between that state and the gas or a path's start, so the desorption barrier is taken as the binding's size. A reaction's values are those of the site where its path was followed, and its product may lie lower at another. A table of the fastest reaction's rates takes each method's own fastest at each temperature. But on a layer each reaction's way in from the gas was followed too, and gives the top where it's the harder step. A layer's loss counts from the intact layer, with any co-reactant apart. It's that of one of the better-held molecules, so a weaker one may go sooner, and the last ones later. A method that has no value for it is given r²SCAN+rVV10's in the fates. Those and the uptakes are a freshly dosed layer's, before any co-reactant. A star marks what is bound to the surface, and ·H a molecule or ligand that has taken up a hydrogen.", "rates": {"about": "Rates are by transition-state theory, from each named method's energies on r²SCAN+rVV10's structures, with a value for each temperature. The spread is the range of the methods' logarithms. rev-vdW-DF2 and optB88-vdW are close kin, so their agreement shows little. Gases are ideal, with their translation, rigid rotation, symmetry number and spin. Calculated vibrations are r²SCAN+rVV10's harmonic ones, of the whole molecule and of the surface's light atoms that it engages. A small imaginary one counts as real, and any under 50 cm⁻¹ is raised to that. Vibrations from the clean face are r²SCAN+rVV10's harmonic ones for the same sort of state without the inhibitor, so they leave out any entropy that crowding takes. Estimated vibrations come from a rule of ours, which turns a gas's rigid motions into soft vibrations and is fitted to calculated ones, so their prefactors are only typical ones. On 919 calculated states, most of them outside that fit, it misses the free energy's thermal part by 12% on average (about 13-fold in a rate at 280 °C), and by far more with bulky ligands, so it's shifted to match a like calculated state where there is one. Every site is taken to cover 0.2 nm², to match the calculated one, to ignore its neighbours and to trap each molecule that strikes it while it's empty. Desorption follows from that by detailed balance. “At once” marks a constant over kT/h, about 10¹³ s⁻¹, where this theory fails and no spread is given. A reaction's rate is how fast an unreacted site is converted for good, if that were its only reaction. A product can fall back until its by-product leaves, or until a further step uses it up, which is assumed to take a second. Only the time that a site spends unreacted is counted, so a rate can exceed that step's. A reaction with no barrier, whose product lies below the bound molecule, is taken straight from the gas, with no wait as that molecule, so its rate is an upper limit. A layer's group that leaves as a molecule counts as lost only once it's in the gas. An H atom that splits off an arriving molecule on a metal is assumed not to return. The rate includes the wait for a molecule, so it can't exceed the collisions, and methods that all reach that limit may still differ on the barrier. Tunnelling, other conformers and a weakly bound molecule's free gliding are left out, so the spread isn't the whole error. These are single steps on an ideal face, and not rates of growth.", "celsius": [250, 400, 550], "pressures_Pa": {"inhibitor": 100, "co-reactant": 100}}, "surfaces": {"W(110)": {"is": "bare W(110)", "work_function_eV": {"r²SCAN+rVV10": 4.99}}, "Si₃N₄": {"is": "amorphous Si₃N₄ with 4.3 NH₂ and 4.3 NH per nm²", "note": "This is one patch of 1.2 nm² of one glass, whose sites differ from each other and from other patches'. Its top has tetrahedra that share an edge, which may be unusually reactive.", "slab's_band_edges_from_the_vacuum_eV": {"r²SCAN+rVV10": {"highest_filled": -4.53, "lowest_empty": -0.76}, "HSE06-D3(BJ)": {"highest_filled": -5.15, "lowest_empty": -0.75}}}}, "precursor_on_the_clean_surfaces": {"W(110)": {"cell": "1.13 nm², 64 atoms before the gas, 3×3 k-points and 510 eV", "doubts": ["Some of these results are doubtful; see the notes after them."], "whole_molecule": {"held_by": "4 bonds between its Mo and the face's W and 6 bonds between its Cl and the face's W", "shortest_distances_Å": {"its Mo to the face's W": 2.74, "its Cl to the face's W": 2.42}, "its_most_stretched_bond": "Mo–Cl, by 18%", "bader_charge_of_the_bound_molecule_e": -1.73, "binding_energy_eV": {"r²SCAN+rVV10": -6.79, "rev-vdW-DF2": -6.19, "optB88-vdW": -6.05, "spread": "0.74 eV (11%)"}, "vibrations": "calculated", "desorption": {"log10_prefactor_per_second_at_400_C": 18.0, "log10_rate_constant_per_second": {"r²SCAN+rVV10": [-46.1, -31.8, -22.7], "rev-vdW-DF2": [-40.3, -27.3, -19.1], "optB88-vdW": [-39.0, -26.3, -18.2], "spread": [7.1, 5.5, 4.5]}}}, "fastest_reaction_by_r²SCAN+rVV10_at_400_C": {"equation": "MoCl₅ → MoCl₄* + Cl*", "doubts": ["Some of these results are doubtful; see the notes after them."], "sort": "scission of its Mo–Cl bond", "lengths_at_its_top_Å": {"Mo–Cl, parting": 2.69}, "bader_charge_of_the_gas's_atoms_at_its_end_e": -1.92, "vibrations": "calculated", "log10_prefactor_per_second_at_400_C": 12.5, "notes_on_the_results": {"doubts": ["By r²SCAN+rVV10 at 400 °C its product mostly falls back, so its rate rests on the assumed further step, and would be higher if that is quicker, as when its parts move apart on the metal or one of them desorbs."]}}, "notes_on_the_results": {"doubts": ["The search for poses also met a reacted state (MoCl₅ → MoCl₃* + Cl* + Cl*) at about -7.4 eV in r²SCAN+rVV10, below the bound molecule and every product on the surface that is given. No path to it is given, so the molecule may be held more firmly than these values and rates suggest."]}}, "Si₃N₄": {"cell": "1.16 nm², 105 atoms before the gas, 1×1 k-points and 510 eV", "doubts": ["Some of these results are doubtful; see the notes after them."], "whole_molecule": {"held_by": "1 bond between its Mo and the face's N and 2 hydrogen bonds between its Cl and the face's H", "shortest_distances_Å": {"its Mo to the face's N": 1.88, "its Cl to the face's H": 2.08}, "its_most_stretched_bond": "Mo–Cl, by 10%", "bader_charge_of_the_bound_molecule_e": -0.68, "binding_energy_eV": {"r²SCAN+rVV10": -2.49, "rev-vdW-DF2": -2.27, "optB88-vdW": -2.47, "HSE06-D3(BJ)": -2.83, "spread": "0.56 eV (22%)"}, "vibrations": "calculated", "desorption": {"log10_prefactor_per_second_at_400_C": 18.3, "log10_rate_constant_per_second": {"r²SCAN+rVV10": [-4.3, 0.8, 3.9], "rev-vdW-DF2": [-2.2, 2.4, 5.2], "optB88-vdW": [-4.1, 0.9, 4.1], "HSE06-D3(BJ)": [-7.5, -1.8]}}}, "fastest_reaction_by_r²SCAN+rVV10_at_400_C": {"equation": "N–H* + MoCl₅ → N–MoCl₄* + HCl", "sort": "exchange of its Cl with the face's N–H", "lengths_at_its_top_Å": {"N–H, parting": 3.25, "Mo–Cl, parting": 3.53, "Mo–N, forming": 1.92}, "vibrations": "calculated", "log10_prefactor_per_second_at_400_C": 12.4, "notes_on_the_results": {"doubts": ["At its path's end the HCl has given its proton to another atom, so its desorption energy includes its forming again."]}}, "other_reactions": [{"equation": "MoCl₅ → MoCl₅*, with new covalent bonds", "notes_on_the_results": {"doubts": ["At 400 °C its product mostly falls back."]}}], "notes_on_the_results": {"doubts": ["One of the face's protons moved to, or well towards, another atom under the bound molecule. The binding includes that, and no barrier to it was searched for."]}}}, "inhibitor_on_the_clean_surfaces": {"W(110)": {"cell": "1.13 nm², 64 atoms before the gas, 3×3 k-points and 570 eV", "whole_molecule": {"held_by": "1 bond between its C and the face's W and 3 bonds between its O and the face's W", "shortest_distances_Å": {"its C to the face's W": 2.2, "its O to the face's W": 2.13}, "its_most_stretched_bond": "C–O, by 20%", "bader_charge_of_the_bound_molecule_e": -1.18, "binding_energy_eV": {"r²SCAN+rVV10": -2.51, "rev-vdW-DF2": -2.15, "optB88-vdW": -2.2, "spread": "0.36 eV (14%)"}, "vibrations": "calculated", "desorption": {"log10_prefactor_per_second_at_400_C": 18.4, "log10_rate_constant_per_second": {"r²SCAN+rVV10": [-5.0, 0.3, 3.6], "rev-vdW-DF2": [2.9, 5.7], "optB88-vdW": [-2.0, 2.6, 5.5]}}}, "fastest_reaction_by_r²SCAN+rVV10_at_400_C": {"equation": "CF₃COOH → C₂OF₃* + O* + H*, in which further bonds part too", "doubts": ["Some of these results are doubtful; see the notes after them."], "sort": "scission of its O–H bond", "lengths_at_its_top_Å": {"O–H, parting": 1.25}, "bader_charge_of_the_gas's_atoms_at_its_end_e": -3.13, "barrier_eV": {"r²SCAN+rVV10": 0.64, "rev-vdW-DF2": 0.61, "optB88-vdW": 0.66, "spread": "0.05 eV (8%)"}, "top_eV": {"r²SCAN+rVV10": -1.86, "rev-vdW-DF2": -1.55, "optB88-vdW": -1.53, "spread": "0.33 eV (18%)"}, "vibrations": "calculated", "log10_prefactor_per_second_at_400_C": 13.4, "notes_on_the_results": {"doubts": ["Bonds other than its own changed too, and the energies include that.", "Its reaction energy is that of a lower form of the product, to which no way was calculated."]}}, "log10_rate_of_the_fastest_reaction_per_site_per_second": {"r²SCAN+rVV10": [5.3, 5.3, 5.2], "rev-vdW-DF2": [5.3, 5.3, 5.2], "optB88-vdW": [5.3, 5.3, 5.2], "spread": [0.0, 0.0, 0.0]}}, "Si₃N₄": {"cell": "1.16 nm², 105 atoms before the gas, 1×1 k-points and 570 eV", "whole_molecule": {"held_by": "1 hydrogen bond between its H and the face's N and 2 hydrogen bonds between its O and the face's H", "shortest_distances_Å": {"its H to the face's N": 1.73, "its O to the face's H": 2.28}, "its_most_stretched_bond": "O–H, by 6%", "bader_charge_of_the_bound_molecule_e": -0.11, "binding_energy_eV": {"r²SCAN+rVV10": -0.96, "rev-vdW-DF2": -0.85, "optB88-vdW": -0.99, "HSE06-D3(BJ)": -0.92, "ωB97M-V": -0.92, "spread": "0.14 eV (15%)"}, "vibrations": "calculated", "desorption": {"log10_prefactor_per_second_at_400_C": 17.2, "log10_rate_constant_per_second": {"r²SCAN+rVV10": [8.8, 10.7, 11.9], "rev-vdW-DF2": [9.8, 11.5, 12.5], "optB88-vdW": [8.6, 10.5, 11.7], "HSE06-D3(BJ)": [9.2, 11.0, 12.1], "ωB97M-V": [9.2, 11.0, 12.1], "spread": [1.2, 1.0, 0.8]}}}, "fastest_reaction_by_r²SCAN+rVV10_at_400_C": {"equation": "NH₂* + CF₃COOH → O₂CCF₃* + NH₃", "sort": "condensation of its O–H with the face's N–H group", "lengths_at_its_top_Å": {"O–H, parting": 2.55, "H–N, forming": 1.01, "Si–O, forming": 1.73}, "barrier_eV": {"r²SCAN+rVV10": 0.6, "rev-vdW-DF2": 0.57, "optB88-vdW": 0.54, "HSE06-D3(BJ)": 0.64, "ωB97M-V": 0.53, "spread": "0.11 eV (18%)"}, "top_eV": {"r²SCAN+rVV10": -0.36, "rev-vdW-DF2": -0.29, "optB88-vdW": -0.45, "HSE06-D3(BJ)": -0.28, "ωB97M-V": -0.39, "spread": "0.17 eV (47%)"}, "desorption_barrier_of_the_by_product_eV": {"r²SCAN+rVV10": 0.5, "rev-vdW-DF2": 0.47, "optB88-vdW": 0.53, "HSE06-D3(BJ)": 0.51, "ωB97M-V": 0.49, "spread": "0.06 eV (12%)"}, "vibrations": "calculated", "log10_prefactor_per_second_at_400_C": 12.6}, "log10_rate_of_the_fastest_reaction_per_site_per_second": {"r²SCAN+rVV10": [2.9, 2.3, 2.0], "rev-vdW-DF2": [2.2, 1.8], "optB88-vdW": [3.7, 3.0, 2.5], "HSE06-D3(BJ)": [2.1, 1.7], "ωB97M-V": [2.5, 2.2]}, "other_reactions": [{"equation": "CF₃COOH → C₂O₂F₃* + H*", "notes_on_the_results": {"doubts": ["No barrier was found.", "At 400 °C its product mostly falls back."]}}, {"equation": "CF₃COOH → O₂CCF₃* + H*, opening one of the face's Si–N bonds", "r²SCAN+rVV10": {"top_eV": -0.96}, "notes_on_the_results": {"doubts": ["At 400 °C its product mostly falls back."]}}]}}, "inhibitor_layers": {"W(110)": {"form": "a layer of C₂OF₃ and O from CF₃COOH, held by C–W and O–W bonds (CF₃COOH → C₂OF₃* + O* + ½ H₂)", "doubts": ["Some of these results are doubtful; see the notes after them."], "molecules_in_the_cell": 5, "molecules_per_nm2": 3.4, "height_Å": 3.8, "bonds_to_the_face_of_its_largest_fragment": {"O–W": {"for_each_molecule": 2.0, "mean_Å": 2.1}, "C–W": {"for_each_molecule": 3.0, "mean_Å": 2.27}}, "share_of_the_face_hidden_from_above": 0.82, "widest_opening_from_above_Å": 2.6, "widest_opening_with_one_missing_Å": 2.7, "energy_of_adding_the_first_eV": {"r²SCAN+rVV10": -4.53, "rev-vdW-DF2": -4.06, "optB88-vdW": -4.12, "spread": "0.47 eV (10%)"}, "loss_by_heat": {"equation": "C₂F₃O* → CF₃* + CO*", "doubts": ["An acid's layer on a metal may also decompose by C–O or C–F scission, which wasn't searched, and so may go far sooner than this.", "Some of these results are doubtful; see the notes after them."], "top_eV": {"rev-vdW-DF2": 1.81, "optB88-vdW": 1.82}, "reaction_energy_eV": {"r²SCAN+rVV10": 1.11, "rev-vdW-DF2": 1.15, "optB88-vdW": 1.1, "spread": "0.05 eV (5%)"}, "vibrations": "calculated and estimated", "log10_rate_of_crossing_its_top_per_molecule_per_second": {"r²SCAN+rVV10": [-4.8, -0.8, 1.8], "rev-vdW-DF2": [-3.9, 0.0, 2.4], "optB88-vdW": [-4.0, -0.1, 2.3], "spread": [0.9, 0.8, 0.6]}, "notes_on_the_results": {"doubts": ["By r²SCAN+rVV10 at 400 °C its product mostly falls back, so its rate of crossing is an upper limit on its decomposing by this path.", "In C₂F₃O* → CF₃* + CO* nothing was followed to the gas. Its products lie where the path ended, which may be far above their lowest places. So the molecule may decompose nearly as fast as it crosses that top."]}}, "loss_by_H₂": {"equation": "C₂F₃O* + H₂ → C₂HF₃O + H*", "doubts": ["Some of these results are doubtful; see the notes after them."], "top_eV": {"r²SCAN+rVV10": -0.1, "rev-vdW-DF2": 0.04, "optB88-vdW": 0.11, "spread": "0.21 eV (210%)"}, "note": "In r²SCAN+rVV10 its top is crossed far faster than this, and the rate is set by the escape of what leaves.", "reaction_energy_with_the_by_product_adsorbed_eV": {"r²SCAN+rVV10": -0.71, "rev-vdW-DF2": -0.53, "optB88-vdW": -0.48, "spread": "0.23 eV (32%)"}, "reaction_energy_with_the_by_product_in_the_gas_eV": {"r²SCAN+rVV10": 1.81, "rev-vdW-DF2": 1.59, "optB88-vdW": 1.66, "spread": "0.22 eV (12%)"}, "vibrations": "calculated", "log10_rate_per_molecule_per_second": {"r²SCAN+rVV10": [-11.5, -5.1, -2.4], "rev-vdW-DF2": [-7.3, -3.3, -1.1], "optB88-vdW": [-7.5, -3.8]}, "notes_on_the_results": {"doubts": ["The layer is crowded, in that its weakest molecule gains 0.9 eV less than a lone one in r²SCAN+rVV10. Any one molecule's loss can relieve that, so a fast loss may only thin the layer."]}}, "notes_on_the_results": {"doubts": ["A lone molecule's first product reacted further as DFT relaxed it, and the layer is of what it became. In a crowded layer that might not happen."]}}, "Si₃N₄": {"form": "a layer of C₂O₂F₃ from CF₃COOH, held by O–Si bonds, in place of some of the face's NH₂ (CF₃COOH + NH₂* → C₂O₂F₃* + NH₃)", "molecules_in_the_cell": 4, "molecules_per_nm2": 3.4, "bonds_to_the_face": {"O–Si": {"for_each_molecule": 1.0, "mean_Å": 1.7}}, "hydrogen_bonds": {"the face's N–H to its O": {"for_each_molecule": 0.8, "mean_Å": 2.25}}, "share_of_the_face_hidden_from_above": 0.69, "widest_opening_from_above_Å": 2.9, "widest_opening_with_one_missing_Å": 5.1, "face's_protons_left_in_the_cell": {"N–H": 7}, "energy_of_adding_the_first_eV": {"r²SCAN+rVV10": -0.97, "rev-vdW-DF2": -0.9, "optB88-vdW": -1.02, "HSE06-D3(BJ)": -0.91, "ωB97M-V": -0.99, "spread": "0.12 eV (12%)"}, "loss_by_heat": {"equation": "C₂F₃O₂* + H* → CHF₃ + CO₂*", "doubts": ["Some of these results are doubtful; see the notes after them."], "top_eV": {"r²SCAN+rVV10": 2.97, "rev-vdW-DF2": 2.76, "optB88-vdW": 2.75, "HSE06-D3(BJ)": 3.11, "ωB97M-V": 3.15, "spread": "0.40 eV (13%)"}, "reaction_energy_with_the_by_product_in_the_gas_eV": {"r²SCAN+rVV10": 0.17, "rev-vdW-DF2": 0.04, "optB88-vdW": 0.15, "HSE06-D3(BJ)": 0.0, "ωB97M-V": 0.18, "spread": "0.18 eV (106%)"}, "vibrations": "calculated", "log10_rate_per_molecule_per_second": {"r²SCAN+rVV10": [-14.0, -7.8, -3.9], "rev-vdW-DF2": [-12.0, -6.3, -2.6], "optB88-vdW": [-11.9, -6.2, -2.6], "HSE06-D3(BJ)": [-15.3, -8.9, -4.7], "ωB97M-V": [-15.8, -9.2, -5.0], "spread": [3.9, 3.0, 2.4]}, "notes_on_the_results": {"doubts": ["The layer is crowded, in that its weakest molecule gains 0.5 eV less than a lone one in r²SCAN+rVV10. Any one molecule's loss can relieve that, so a fast loss may only thin the layer."]}}, "loss_by_H₂": {"equation": "C₂F₃O₂* + H₂ → CF₃COOH + H*", "doubts": ["Some of these results are doubtful; see the notes after them."], "top_eV": {"r²SCAN+rVV10": 1.89, "rev-vdW-DF2": 1.8, "optB88-vdW": 1.85, "HSE06-D3(BJ)": 1.88, "ωB97M-V": 2.1, "spread": "0.30 eV (16%)"}, "reaction_energy_with_the_by_product_in_the_gas_eV": {"r²SCAN+rVV10": 1.17, "rev-vdW-DF2": 0.99, "optB88-vdW": 1.16, "HSE06-D3(BJ)": 0.94, "ωB97M-V": 1.16, "spread": "0.23 eV (20%)"}, "vibrations": "calculated", "log10_rate_per_molecule_per_second": {"r²SCAN+rVV10": [-15.3, -11.2, -8.5], "rev-vdW-DF2": [-14.5, -10.5, -8.0], "optB88-vdW": [-15.0, -10.9, -8.3], "HSE06-D3(BJ)": [-15.2, -11.1, -8.4], "ωB97M-V": [-17.4, -12.8, -9.8], "spread": [2.9, 2.3, 1.8]}, "notes_on_the_results": {"doubts": ["The layer is crowded, in that its weakest molecule gains 0.5 eV less than a lone one in r²SCAN+rVV10. Any one molecule's loss can relieve that, so a fast loss may only thin the layer."]}}}}, "precursor_on_a_full_layer": {"W(110)": {"note": "These take the layer as given, though r²SCAN+rVV10 doesn't show it to stay at 550 °C.", "cell": "1.48 nm², with 119 atoms in the slab and its layer, 2×2 k-points and a cutoff of 570 eV", "whole_molecule": "No adsorbed state in which it stays whole is given.", "fastest_reaction_by_r²SCAN+rVV10_at_400_C": {"equation": "MoCl₅ → its products* (Mo–Cl parted)", "doubts": ["Some of these results are doubtful; see the notes after them."], "sort": "the reaction of a pose as DFT relaxed it", "reaction_energy_eV": {"r²SCAN+rVV10": -2.39, "rev-vdW-DF2": -1.81, "optB88-vdW": -1.98, "spread": "0.58 eV (24%)"}, "vibrations": "estimated", "notes_on_the_results": {"doubts": ["No barrier was found on the path to its product. By r²SCAN+rVV10 at 400 °C its product mostly falls back, so its rate rests on the assumed further step, and would be higher if that is quicker.", "That nothing hinders its way from the gas is the learned potential's finding alone."]}}, "log10_rate_of_the_fastest_reaction_per_site_per_second": {"r²SCAN+rVV10": [4.1, 0.1], "rev-vdW-DF2": [2.6, -1.1, -3.4], "optB88-vdW": [3.9, 0.2, -2.4]}, "other_reactions": [{"equation": "MoCl₅ → MoCl₄* + Cl*", "doubts": ["Some of these results are doubtful; see the notes after them."], "r²SCAN+rVV10": {"reaction_energy_eV": -1.42}, "notes_on_the_results": {"doubts": ["Its top is a constrained structure, and no saddle.", "At 400 °C its product mostly falls back.", "No top was located before its product, and none is given. A constrained structure beyond that product stands in for one in its rates, which would be about the same without it."]}}, {"equation": "[O]* + MoCl₅ → Cl* + [O]MoCl₄*, where the inhibitor's group is in square brackets", "doubts": ["Some of these results are doubtful; see the notes after them."], "r²SCAN+rVV10": {"reaction_energy_eV": -2.18}, "notes_on_the_results": {"doubts": ["No barrier was found.", "At 400 °C its product mostly falls back.", "That nothing hinders its way from the gas is the learned potential's finding alone.", "Other bonds changed too, or an inhibitor was pushed up, and the energies include that."]}}], "notes_on_the_results": {"doubts": ["No sound bound state of the whole precursor was found, but a pose reacted as DFT relaxed it."]}}, "Si₃N₄": {"cell": "1.16 nm², with 121 atoms in the slab and its layer, 1×1 k-points and a cutoff of 570 eV", "not_searched": ["The clean face's reaction MoCl₅ → MoCl₅*, with new covalent bonds wasn't searched here."], "whole_molecule": {"held_by": "no bond or hydrogen bond, going by distances", "shortest_distances_Å": {"its Cl to the face's H": 2.67}, "height_of_its_Mo_above_the_undisturbed_layer's_highest_heavy_atom_Å": -0.2, "bader_charge_of_the_bound_molecule_e": 0.04, "binding_energy_eV": {"r²SCAN+rVV10": -0.7, "rev-vdW-DF2": -0.5, "optB88-vdW": -0.82, "HSE06-D3(BJ)": -0.64, "spread": "0.32 eV (46%)"}, "vibrations": "estimated", "desorption": {"log10_prefactor_per_second_at_400_C": 16.5, "log10_rate_constant_per_second": {"r²SCAN+rVV10": [11.2, 12.4, 13.1], "rev-vdW-DF2": ["at once", "at once", "at once"], "optB88-vdW": [11.5, 12.4], "HSE06-D3(BJ)": [11.7, 12.8, "at once"]}}}, "fastest_reaction_by_r²SCAN+rVV10_at_400_C": {"equation": "N–H* + MoCl₅ → N–MoCl₄* + HCl", "sort": "exchange of its Cl with the face's N–H", "lengths_at_its_top_Å": {"N–H, parting": 1.54, "Mo–Cl, parting": 2.91, "Mo–N, forming": 2.07}, "barrier_eV": {"r²SCAN+rVV10": 2.05, "rev-vdW-DF2": 2.13, "optB88-vdW": 2.12, "HSE06-D3(BJ)": 2.17, "spread": "0.12 eV (6%)"}, "top_eV": {"r²SCAN+rVV10": 1.35, "rev-vdW-DF2": 1.63, "optB88-vdW": 1.29, "HSE06-D3(BJ)": 1.53, "spread": "0.34 eV (25%)"}, "reaction_energy_with_the_by_product_in_the_gas_eV": {"r²SCAN+rVV10": -0.15, "rev-vdW-DF2": 0.07, "optB88-vdW": -0.22, "HSE06-D3(BJ)": -0.2, "spread": "0.29 eV (193%)"}, "desorption_barrier_of_the_by_product_eV": {"r²SCAN+rVV10": 0.23, "rev-vdW-DF2": 0.19, "optB88-vdW": 0.24, "HSE06-D3(BJ)": 0.21, "spread": "0.05 eV (22%)"}, "vibrations": "from the clean face and estimated", "log10_prefactor_per_second_at_400_C": 10.7}, "log10_rate_of_the_fastest_reaction_per_site_per_second": {"r²SCAN+rVV10": [-15.7, -12.7, -10.7], "rev-vdW-DF2": [-17.0, -13.7, -11.5], "optB88-vdW": [-13.7, -11.1, -9.4], "HSE06-D3(BJ)": [-17.4, -14.0, -11.8], "spread": [3.7, 2.9, 2.4]}, "other_reactions": [{"equation": "[C₂F₃O₂]* + MoCl₅ → Cl* + [C₂F₃O₂]MoCl₄, where the inhibitor's group is in square brackets", "r²SCAN+rVV10": {"reaction_energy_with_the_by_product_in_the_gas_eV": 0.25}}]}}, "precursor_on_a_layer_with_one_molecule_missing": {"W(110)": {"note": "These take the layer as given, though r²SCAN+rVV10 doesn't show it to stay at 550 °C.", "cell": "1.48 nm², with 112 atoms in the slab and its layer, 2×2 k-points and a cutoff of 570 eV", "not_searched": ["No further reaction was searched, since in the learned potential the precursor reacts freely with the face itself."], "whole_molecule": {"held_by": "bonding of its Cl to the face's W", "shortest_distances_Å": {"its Cl to the face's W": 2.56}, "height_of_its_Mo_above_the_undisturbed_layer's_highest_heavy_atom_Å": 0.3, "bader_charge_of_the_bound_molecule_e": -0.7, "binding_energy_eV": {"r²SCAN+rVV10": -2.65, "rev-vdW-DF2": -2.06, "optB88-vdW": -2.21, "spread": "0.59 eV (22%)"}, "vibrations": "estimated", "desorption": {"log10_prefactor_per_second_at_400_C": 18.7, "log10_rate_constant_per_second": {"r²SCAN+rVV10": [-6.1, -0.5, 2.9], "rev-vdW-DF2": [-0.4, 3.9, 6.6], "optB88-vdW": [-1.8, 2.8, 5.7], "spread": [5.7, 4.4, 3.7]}}}, "fastest_reaction_by_r²SCAN+rVV10_at_400_C": {"equation": "MoCl₅ → its products* (Mo–Cl parted)", "doubts": ["Some of these results are doubtful; see the notes after them."], "sort": "the reaction of a pose as DFT relaxed it", "reaction_energy_eV": {"r²SCAN+rVV10": -3.19, "rev-vdW-DF2": -2.79, "optB88-vdW": -2.7, "spread": "0.49 eV (15%)"}, "vibrations": "estimated", "notes_on_the_results": {"doubts": ["No barrier was found on the path to its product, so its rate is an upper limit.", "That nothing hinders its way from the gas is the learned potential's finding alone."]}}, "log10_rate_of_the_fastest_reaction_per_site_per_second": {"r²SCAN+rVV10": [4.1, 4.1, 4.0], "rev-vdW-DF2": [4.1, 4.1, 2.5], "optB88-vdW": [4.1, 4.1, 2.0], "spread": [0.0, 0.0, 2.0]}}, "Si₃N₄": {"cell": "1.16 nm², with 117 atoms in the slab and its layer, 1×1 k-points and a cutoff of 570 eV", "not_searched": ["The clean face's reaction MoCl₅ → MoCl₅*, with new covalent bonds wasn't searched here."], "whole_molecule": {"held_by": "bonding of its Mo to the face's N and hydrogen bonding of its Cl to the face's H", "shortest_distances_Å": {"its Cl to the face's H": 2.38, "its Mo to the face's N": 2.35}, "height_of_its_Mo_above_the_undisturbed_layer's_highest_heavy_atom_Å": -1.7, "bader_charge_of_the_bound_molecule_e": -0.12, "binding_energy_eV": {"r²SCAN+rVV10": -1.12, "rev-vdW-DF2": -0.88, "optB88-vdW": -1.21, "HSE06-D3(BJ)": -1.14, "spread": "0.33 eV (29%)"}, "vibrations": "estimated", "desorption": {"log10_prefactor_per_second_at_400_C": 18.1, "log10_rate_constant_per_second": {"r²SCAN+rVV10": [7.4, 9.8, 11.3], "rev-vdW-DF2": [9.6, 11.5, 12.7], "optB88-vdW": [6.5, 9.1, 10.7], "HSE06-D3(BJ)": [7.1, 9.6, 11.1], "spread": [3.1, 2.4, 2.0]}}}, "fastest_reaction_by_r²SCAN+rVV10_at_400_C": {"equation": "N–H* + MoCl₅ → N–MoCl₄* + HCl", "sort": "exchange of its Cl with the face's N–H", "lengths_at_its_top_Å": {"N–H, parting": 1.68, "Mo–Cl, parting": 2.72, "Mo–N, forming": 2.02}, "barrier_eV": {"rev-vdW-DF2": 1.26, "optB88-vdW": 1.28, "HSE06-D3(BJ)": 1.34}, "top_eV": {"r²SCAN+rVV10": 0.18, "rev-vdW-DF2": 0.38, "optB88-vdW": 0.07, "HSE06-D3(BJ)": 0.2, "spread": "0.31 eV (172%)"}, "reaction_energy_with_the_by_product_in_the_gas_eV": {"r²SCAN+rVV10": 0.01, "rev-vdW-DF2": 0.17, "optB88-vdW": -0.08, "HSE06-D3(BJ)": -0.15, "spread": "0.32 eV"}, "desorption_barrier_of_the_by_product_eV": "The products lie under 0.1 eV higher apart than where the path ended, which may be a strained state.", "vibrations": "calculated and from the clean face and estimated", "log10_prefactor_per_second_at_400_C": 13.2}, "log10_rate_of_the_fastest_reaction_per_site_per_second": {"r²SCAN+rVV10": [-2.6, -2.2, -2.0], "rev-vdW-DF2": [-4.4, -3.7], "HSE06-D3(BJ)": [-2.7, -2.4, -2.1]}, "other_reactions": [{"equation": "[C₂F₃O₂]* + MoCl₅ → Cl* + [C₂F₃O₂]MoCl₄, where the inhibitor's group is in square brackets", "r²SCAN+rVV10": {"reaction_energy_with_the_by_product_in_the_gas_eV": 0.25}}]}}, "comparison": {"about": "These are calculated steps on ideal slabs, and no forecast of whether or where a film grows, even where the methods agree. A rule that we built on such steps called 22 of 50 published cases of selective deposition rightly (44%), where always saying “no selectivity” gets 25. What follows comes from the same states as the rates above. The precursor's uptake is how often an empty site gains it for at least a second. Where the bound molecule stays that long, every collision is assumed to count, less any that a calculated saddle before that state turns back. Otherwise it's the collisions times the chance of its likeliest reaction that leaves its central atom there. It has a range where a product can fall back or carry that atom off, or where the whole molecule, if it ignored its neighbours, would fill most sites but leaves within a second, as the further step that uses that state up takes a second or no time. Where r²SCAN+rVV10 has a by-product leave within that second, its calculated exit is the further step, and gives no range. By our own criterion the inhibitor stays where a lone molecule takes the layer's form within 100 s at 100 Pa, and then can't return to the gas within a second. A form that loses an H to a metal, or an acidic one to a bare metallic nitride's N or a metal's adsorbed O (whose hop to the metal is assumed), stays instead unless it's over 0.2 eV uphill in free energy, with that H adsorbed or gone as H₂ at 0.1 Pa, and always where we lack the H's energy. The layer is then taken to be complete, unless heat removes one of its molecules, or takes one over the top of a scission on a metal (other than a β hydrogen's), within a second, which may only thin it, and the precursor then has no rate. Nor has it where a form that wouldn't last crosses such a top, or loses one of two fragments other than H, sooner than it returns to the gas. Otherwise, where no form stays the surface is taken to be clean, though a few molecules may still break there, and where only another form does, whose layer wasn't calculated, the precursor has no rate. A layer is full by our own cut-off on what a further molecule gains, and a missing molecule's site is as it was before the inhibitor came. Further bonds, cross-links and reactions of a molecule's leftover ligands are left out, and only a few sorts of loss were searched. A form that has given off a by-product is assumed not to return, though on a hydroxylated oxide it might, by taking a neighbouring OH's proton.", "the_inhibitor's_fate": {"W(110)": {"note": "These leave out a possible way of decomposing, which wasn't searched.", "r²SCAN+rVV10": ["stays as fragments", "stays as fragments", "thins or decomposes"], "rev-vdW-DF2": ["stays as fragments", "stays as fragments", "thins or decomposes"], "optB88-vdW": ["stays as fragments", "stays as fragments", "thins or decomposes"]}, "Si₃N₄": {"r²SCAN+rVV10": ["stays", "stays", "stays"], "rev-vdW-DF2": ["stays", "stays", "stays"], "optB88-vdW": ["stays", "stays", "stays"], "HSE06-D3(BJ)": ["stays", "stays", "stays"], "ωB97M-V": ["stays", "stays", "stays"]}}, "log10_of_the_precursor's_uptake_on_W(110)_over_that_on_Si₃N₄": {"without the inhibitor": {"r²SCAN+rVV10": [0.0, 0.1, 0.5], "rev-vdW-DF2": [0.0, 0.5, "0.4 to 1.4"], "optB88-vdW": [0.0, 0.0]}}, "at_400_C": {"the inhibitor": "By r²SCAN+rVV10, on W(110) the inhibitor stays as fragments, and on Si₃N₄ it stays. On W(110) heat breaks up a better-held molecule of the layer in very roughly 10^1 s (C₂F₃O* → CF₃* + CO*, +1.1 eV), though its fragments may rejoin. What that leaves can differ from the calculated gap. On W(110) the layer is of what a lone molecule went on to become (CF₃COOH → C₂OF₃* + O* + ½ H₂) after scission of its O–H bond, which might not happen in a crowd. On W(110) one more molecule would still lower the free energy, by about 1.4 eV, so a real layer is probably denser, and may block better. On W(110) the layer may decompose far sooner than calculated, by a scission that wasn't searched. On Si₃N₄ one more molecule would still lower the free energy, by about 0.4 eV, so a real layer may be denser, and may block better.", "without the inhibitor": "By r²SCAN+rVV10, on W(110) the precursor binds by 6.8 eV and stays, and is assumed to be taken up at every collision, which is an upper limit, as any barrier on its way in is left out. On Si₃N₄ the precursor is taken up by reacting (N–H* + MoCl₅ → N–MoCl₄* + HCl), at about 10^4 s⁻¹. On Si₃N₄ that uptake is an empty site's, but most sites hold the whole molecule, and so react at about 10^2 s⁻¹. Its calculated uptake is within tenfold on the two by all 3 methods. It's over 1 s⁻¹ on both by all 3 methods."}}, "run_times": {"about": "Measured hours of all the calculations that this pair draws on, most of which other records share. A card is a GPU.", "programs": ["dft", "dft", "PET-MAD-S 1.6.0", "simple-dftd3 1.7"], "r²SCAN+rVV10": {"core_hours": 1618.37}, "rev-vdW-DF2": {"core_hours": 198.34}, "optB88-vdW": {"core_hours": 192.85}, "HSE06-D3(BJ)": {"core_hours": 55.4, "card_hours": 0.2}, "ωB97M-V": {"core_hours": 9.55, "card_hours": 0.24}, "searches, and other runs": {"core_hours": 497.1, "card_hours": 0.28}}}